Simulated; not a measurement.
{"formula": "YCr(BO3)2", "space_group": "R-3", "property": "refractive index and optical absorption", "method": {"name": "r²SCAN+U by independent particles, moved to HSE06's gap, without excitons, local fields, phonons or spin–orbit coupling", "program": "dft", "known_error": "We have no test on magnets, and in our tests on 54 other crystals with direct gaps over 1.2 eV, it missed the refractive index measured below the gap by 3% on average."}, "notes": ["In a magnet one shift for all transitions is crude, and those within an ion's own shell, which colour many such crystals, are missing.", "The onsets share the error of HSE06's gap. In our tests on 44 magnetic insulators of 3d metals, HSE06 missed the measured gap, mostly an edge of absorption, by 0.7 eV on average, and was usually too wide.", "Coordinates of k are in the reciprocal axes of the conventional cell.", "The remaining notes are on the crystal's structure and ground state.", "In our tests on oxides, the gap in r²SCAN with a U missed measured ones by 0.5 eV on average, and was about as often too wide as too narrow.", "r²SCAN+U can choose the wrong magnetic order, or give one to a crystal that really has none."], "caution": "The crystal's structure or ground state is in some doubt; see the notes after the results.", "values": {"refractive_index_at_long_wavelengths": 1.84, "electronic_permittivity": 3.38, "refractive_index_at_589_nm": 1.86, "refractive_index_at_589_nm_by_polarisation": {"across c": 1.89, "along c": 1.81}, "birefringence_at_long_wavelengths": 0.076, "birefringence_at_589_nm": 0.081, "abbe_number": 47, "onset_of_direct_absorption_at_1_per_μm_eV": 5.14, "onset_above_band_gap_eV": 0.3, "onset_of_direct_absorption_at_10_per_μm_eV": 5.43, "direct_absorption_at_589_nm_per_μm": 0, "efficiency_of_an_ideal_solar_cell_0.5_μm_thick_by_direct_absorption_percent": 0.0}, "structure": {"cell": {"a": 4.768, "c": 15.529}, "sites": [["Y", "3a", 0, 0, 0], ["Cr", "3b", 0, 0, 0.5], ["B", "6c", 0, 0, 0.2396], ["O", "18f", 0.03, 0.3022, 0.2428]], "relaxed_in": "r²SCAN+U (U = 1 eV on Cr)", "starting_structure": "a calculated one from the Materials Project"}, "ground_state": {"method": "r²SCAN+U", "program": "dft", "energy_above_hull_meV_per_atom": 14, "magnetic_order": "ferromagnetic", "kind_of_order_is_decided_in_this_method": false}, "notes_on_the_results": {"notes": ["Every transition is moved up by 1.50 eV, which makes the least direct gap 5.01 eV, as in HSE06. The band gap in HSE06 is 4.84 eV, and without phonons nothing is absorbed between the two.", "The transition across r²SCAN+U's least direct gap, at the zone-boundary point k = (0, 0.5, 1), is forbidden or nearly so: its Kane energy 2|p|²/m is under 0.01 eV. The first transition at that point whose mean Kane energy is 1 eV or more lies 2.71 eV higher.", "The polarisations' onsets lie close together: their spread, from where one reaches 1 per μm to where all do, is 0.04 eV.", "Up to 12 eV, the mean ε₂, smoothed, has peaks of 0.84 at 5.6 eV, 3.5 at 8.0 eV and 3.4 at 9.1 eV.", "The remaining notes are on the crystal's structure and ground state.", "The magnetic order is undecided, since the lowest states are too close to rank with confidence.", "The gap depends on the order: in r²SCAN+U and on the same k-points, another state, with opposed spins and no net moment, has a gap that is 0.28 eV wider."]}, "run_times": {"this_property": ["HSE06 single point with band energies (10 atoms, 4×4×4 k-mesh, bands at 1 k-point, spin-polarised): 12 s on 16 vCPUs (AMD EPYC 9R45).", "r²SCAN+U single point with independent-particle optics, 2 runs (10 atoms, 8×8×8 k-mesh, spin-polarised): 85 s (1 k-point for the optics, 27 empty bands) and 21 min (36 empty bands) on 4 vCPUs (Intel Xeon).", "Together these used 92 vCPU-minutes."]}}